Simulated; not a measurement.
{"formula": "AuCl", "space_group": "P4_2/ncm", "property": "electric field gradients and quadrupole couplings", "method": {"name": "r²SCAN+rVV10", "program": "dft", "known_error": "These runs use's own PAW data, which differ from the ground state's."}, "notes": ["The gradients are for atoms at rest. Vzz is the tensor's principal value of largest size. A coupling is the size of eQVzz/h, for the isotope's tabulated quadrupole moment Q (Stone, IAEA, INDC(NDS)-0833, 2021).", "Spin–orbit coupling is left out, which can move the gradients at and beside Au. In our tests it moved some heavy elements' by next to nothing, and Bi's in Bi₂Se₃ by over half.", "The remaining notes are on the crystal's structure and ground state.", "In our tests on compounds of Rh, Ir, Pd, Pt or Au with oxygen or a halogen, the gap in r²SCAN+rVV10 was typically 30 to 50% narrower than HSE06's, which may itself be too wide."], "values": {"sites": {"Au": {"Vzz_1e21_V_per_m2": -26.6, "asymmetry": 0.4, "Vzz_axis": "towards a neighbouring Cl", "isotope": "197Au", "quadrupole_coupling_size_MHz": 352, "highest_NQR_line_MHz": 181}, "Cl": {"Vzz_1e21_V_per_m2": -19.1, "asymmetry": 0.4, "isotope": "35Cl", "quadrupole_coupling_size_MHz": 37.8, "highest_NQR_line_MHz": 19.4}}}, "structure": {"origin_choice": 2, "cell": {"a": 4.225, "c": 10.873}, "sites": [["Au", "4c", 0, 0, 0.5], ["Cl", "4e", 0.25, 0.25, 0.1649]], "relaxed_in": "r²SCAN+rVV10", "starting_structure": "a calculated one from the Alexandria database"}, "ground_state": {"method": "r²SCAN+rVV10", "program": "dft", "energy_above_hull_meV_per_atom": 18, "magnetic_order": "none"}, "notes_on_the_results": {"notes": ["By Löwdin's projections in the DFT code, Au's d orbitals hold 9.71 electrons, and dxy + dx²−y² − (dxz + dyz)/2 − dz² is +0.23, with z along the axis of Vzz. These counts move charge from anions to cations, so they compare only between sites with like neighbours, and to about 0.03 electron. A positive imbalance makes Vzz more positive, but uneven p orbitals, which aren't counted, often outweigh it.", "The gradient at Au is less sure than the known error says. Those of linear gold(I) were 11 to 38% too small, and those of square-planar gold(III) up to 1.9 mm/s off, most of all where the measured one is near zero.", "The remaining notes are on the crystal's structure and ground state.", "Another structure of this formula, one from the Materials Project in space group I4_1/amd, lies 9 meV per atom below the crystal."]}, "run_times": {"this_property": ["r²SCAN+rVV10 single point with electric field gradients (8 atoms, 196 k-points): 15 s on 4 vCPUs (Intel Xeon).", "r²SCAN+rVV10 single point (8 atoms, 196 k-points): 16 s on 4 vCPUs (Intel Xeon).", "Together these used 2.1 vCPU-minutes."]}}